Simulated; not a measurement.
{"formula": "Se2S", "space_group": "P1", "property": "band gap under pressure", "method": {"name": "r²SCAN+rVV10, from cells of slightly less and more volume with the shape and atoms relaxed, at 0 K", "program": "dft", "known_error": "In our tests of r²SCAN on nine mostly stiff crystals without moments, the gap's dE/d ln V was on average 1.0 eV from the measured one and its dE/dP 7 meV per GPa, though a soft crystal's error per GPa can be many times that."}, "notes": ["Its molecules, chains or layers are only weakly bound to one another, so the modulus, and any slope per GPa, is rough.", "The remaining notes are on the crystal's structure and ground state.", "The gap in r²SCAN+rVV10 is typically 20 to 30% too narrow, by our tests."], "caution": "The crystal's structure or ground state is in some doubt; see the notes after the results.", "structure": {"cell": {"a": 4.681, "b": 4.646, "c": 8.367, "alpha": 86.82, "beta": 70.66, "gamma": 85.27}, "sites": [["Se", "1a", 0, 0, 0], ["Se", "1a", -0.0009, 0.3594, 0.3966], ["Se", "1a", 0.3167, 1.0237, 0.4926], ["Se", "1a", 0.7984, 0.6817, 0.8636], ["S", "1a", 0.6353, 0.3498, 0.0663], ["S", "1a", 0.5599, 0.3081, 0.5997]], "relaxed_in": "r²SCAN+rVV10", "starting_structure": "a calculated one from the Alexandria database"}, "values": {"gap_slope_with_pressure_meV_per_GPa": -244, "gap_slope_with_log_volume_eV": 3.11, "least_direct_gap_slope_with_log_volume_eV": 1.38, "hydrostatic_bulk_modulus_GPa": 12.8}, "ground_state": {"method": "r²SCAN+rVV10", "program": "dft", "energy_above_hull_meV_per_atom": 56, "band_gap_eV": 1.72, "magnetic_order": "none"}, "notes_on_the_results": {"notes": ["With 2% less and more volume (steps of 0.02 in ln V), and the shape and atoms relaxed, the pressure changes by +0.27 and −0.24 GPa, which is a bulk modulus of 12.8 GPa. Each 1% of volume changes a by 0.12%, b by 0.19% and c by 0.65%, and the angles too.", "The r²SCAN+rVV10 gap changes by −65 meV when squeezed and by +60 meV when stretched, so dE/d ln V is 3.11 eV and dE/dP is −243.6 meV per GPa.", "The least direct gap changes by −29 meV when squeezed and by +26 meV when stretched, so its dE/d ln V is 1.38 eV and its dE/dP is −107.8 meV per GPa.", "The remaining notes are on the crystal's structure and ground state.", "The crystal's relaxation moved far from the starting structure.", "Another structure of this formula, one built by analogy with a form of TeSe₂, in space group C2, lies 20 meV per atom below the crystal."]}, "run_times": {"this_property": ["r²SCAN+rVV10 relaxation in a fixed cell, 11 runs (6 atoms, 224 k-points): from 12 s (1 step) to 37 s (7 steps) on 16 vCPUs (AMD EPYC), summing to 4.8 min.", "r²SCAN+rVV10 single point with band energies, 3 runs (6 atoms, 60 k-points): from 20 s to 22 s (both of those: bands at 107 k-points) on 4 vCPUs (AMD EPYC), summing to 64 s.", "Together these used 81 vCPU-minutes."]}}